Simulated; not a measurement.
{"formula": "Sr2Pd4Si3", "space_group": "Cmce", "property": "band gap", "method": {"name": "HSE06, without phonons or spin–orbit coupling", "program": "dft", "known_error": "In our tests HSE06 closed several narrow gaps, of up to 0.3 eV, and an optical one of 0.75 eV. A zero can also be false where the real crystal has a lower symmetry."}, "values": {"band_gap_eV": 0.0}, "structure": {"cell": {"a": 5.584, "b": 15.654, "c": 7.549}, "sites": [["Sr", "8f", 0, 0.1035, 0.4042], ["Pd", "8e", 0.25, 0.4276, 0.25], ["Pd", "8f", 0, 0.1953, 0.0148], ["Si", "4a", 0, 0, 0], ["Si", "8e", 0.25, 0.2702, 0.25]], "relaxed_in": "r²SCAN", "starting_structure": "a guess, made by putting other elements into a known structure and scaling its cell"}, "ground_state": {"method": "r²SCAN", "program": "dft", "energy_above_hull_meV_per_atom": 135, "band_gap_eV": 0.0, "magnetic_order": "none"}, "run_times": {"this_property": ["HSE06 single point with band energies (18 atoms, 48 k-points, bands at 9 k-points): 55 s on 16 vCPUs (AMD EPYC)."]}}